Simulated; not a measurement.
{"material": "amorphous In₆₇Ga₃₃ oxide", "family": "amorphous oxide semiconductors", "design": {"base": "In", "second": "Ga", "second_percent": 33, "third": null, "third_percent": 0, "fourth": null, "fourth_percent": 0}, "nominal_atomic_percent": {"Ga": 13.2, "In": 26.8, "O": 60.0}, "method": "One cell of this glass, which learned potentials quenched from the melt and DFT then relaxed. One cell's values scatter about the glass's. Springs kept the hot anions from pairing. So fast a quench leaves more disorder than a real glass has, and the composition may really crystallise or unmix. VASP then calculated the cells in r²SCAN+rVV10 at one k-point, without spin. A cell counts as relaxed if no force is over 0.15 eV/Å. A learned potential proposes how the ions follow a strain or a field, and directions in which it slides are pinned. That can leave one cell's modulus a fifth too high. The moduli are Voigt's averages, an upper bound. Neighbours are counted within 1.32 times the cation's usual distance to its three nearest anions, and their means are over the cations. The mean bond length averages each kind of bond's median. The formation energy is from the elements' crystals and molecules, whose runs had their own cutoff and k-meshes, with no correction. The electrons' responses are plain r²SCAN's. ε∞ is from our DFT code, by perturbation theory on a 3×3×3 mesh, with the cells as VASP had relaxed them. The ions' part of κ is VASP's, with Born charges from a finite field at one k-point. The spectrum is VASP's, of independent electrons on a 3×3×3 mesh, with the empty bands raised by HSE06's shift. Tauc's line is fitted where α is 30,000 to 200,000 per cm, and no gap is given where it ends well below the cells' lowest transitions. The index is at 633 nm, from our DFT code's ε∞, with that spectrum's dispersion.", "check_against_measurements": {"summary": "Against measurements on dense films and bulk glasses of oxides and oxynitrides, this method's mean error, and its root-mean-square error in a change, were: density 1% low and 5% (45 cases); Young's modulus 18% low and 21% (29 cases); index 1% high and 3% (34 cases); dielectric constant κ 3% low and 37% (76 cases); Tauc gap 13% low and 23% (31 cases, and 1 with no value). Over amorphous materials of all sorts, they were 1% high and 2% for 50 bond lengths, and 1% high and 13% for 53 coordination numbers. No formation energy or thermal conductivity was compared. Those cases had ε∞ from VASP's finite field at one k-point, so the index and κ with our DFT code's ε∞ haven't been compared with measurements.", "properties": {"density": {"bar": "met", "least_change_taken_as_resolved": "12%"}, "Young's modulus": {"bar": "missed, with an error in a change of 21% (23% among films), against a bar of 11% and 64% for predicting no change", "least_change_taken_as_resolved": "26%"}, "refractive index": {"bar": "missed, with an error in a change of 4.1% among films, against a bar of 3.5% and 19% for predicting no change", "least_change_taken_as_resolved": "7%"}, "dielectric constant κ": {"bar": "missed, with an error in a change of 37% (45% among films), against a bar of 15% and 90% for predicting no change", "least_change_taken_as_resolved": "57%"}, "mean bond length": {"bar": "missed, with an error in a change of 2.7% among films, against a bar of 2% and 22% for predicting no change", "least_change_taken_as_resolved": "4%"}, "mean coordination number": {"bar": "missed, with an error in a change of 13% (15% among films), against a bar of 10% and 69% for predicting no change", "least_change_taken_as_resolved": "17%"}}}, "atoms_in_the_cell": {"Ga": 13, "In": 27, "O": 60}, "density_g_per_cm3": 6.41, "youngs_modulus_gpa": 111.279, "mean_coordination": 5.3, "mean_bond_length_angstrom": 2.088, "formation_energy_ev_per_atom": -1.835, "static_dielectric_constant": 14.572, "refractive_index": 2.131, "bulk_modulus_gpa": 98.31, "shear_modulus_gpa": 42.429, "electronic_dielectric_constant": 4.283, "hse06_gap_between_levels_at_gamma_ev": 2.297, "failures": [], "structure_from_the_learned_potential": {"cubic_cell_side_angstrom": 10.908, "positions_angstrom": {"Ga": [[5.096, 5.486, 5.81], [3.014, 3.356, 3.757], [9.978, 0.667, 5.672], [8.359, 3.073, 1.854], [8.312, 5.459, 4.492], [4.29, 10.129, 6.429], [3.475, 7.112, 8.068], [8.762, 8.281, 9.836], [7.257, 3.28, 9.85], [5.834, 3.35, 4.065], [1.894, 4.246, 1.465], [1.827, 4.532, 8.436], [10.518, 5.941, 2.779]], "In": [[0.042, 3.404, 5.082], [7.004, 0.532, 4.392], [1.457, 9.59, 4.191], [8.899, 8.87, 2.79], [8.105, 6.174, 1.073], [9.313, 8.274, 6.005], [2.921, 10.044, 1.23], [4.913, 2.528, 0.826], [9.713, 5.711, 7.867], [4.748, 10.463, 9.331], [7.971, 0.31, 0.647], [6.574, 7.675, 7.627], [0.611, 7.216, 0.005], [2.108, 1.464, 6.813], [7.6, 10.907, 8.183], [5.991, 8.472, 4.077], [10.242, 2.446, 8.69], [0.357, 1.068, 2.428], [5.735, 8.256, 0.777], [4.373, 5.41, 10.265], [1.485, 6.296, 5.642], [2.251, 1.944, 10.062], [7.648, 3.112, 6.656], [10.838, 10.573, 10.172], [4.938, 2.763, 7.535], [1.218, 9.349, 7.546], [3.236, 7.021, 2.481]], "O": [[5.834, 9.691, 7.592], [8.255, 0.861, 6.27], [9.796, 6.699, 9.718], [10.692, 9.934, 6.009], [2.936, 3.064, 8.146], [2.962, 5.018, 2.782], [7.144, 7.625, 2.368], [4.531, 8.699, 2.548], [9.078, 4.234, 5.678], [8.955, 4.788, 2.752], [2.445, 6.056, 9.356], [9.249, 0.801, 9.377], [0.552, 4.777, 7.131], [1.266, 0.563, 0.499], [10.834, 1.961, 6.766], [8.049, 4.276, 0.366], [5.467, 7.319, 5.793], [4.552, 2.644, 2.84], [6.806, 2.008, 8.398], [8.684, 3.848, 8.519], [4.09, 9.094, 10.692], [5.103, 6.815, 8.818], [2.013, 2.688, 5.177], [9.518, 1.712, 1.315], [0.58, 5.18, 4.162], [3.945, 0.934, 10.778], [6.527, 5.123, 4.385], [0.794, 3.468, 9.663], [7.331, 2.481, 3.294], [3.122, 3.695, 0.194], [6.003, 4.504, 7.141], [3.229, 5.875, 6.728], [4.281, 4.05, 4.999], [2.399, 10.439, 5.931], [9.273, 9.524, 0.222], [6.063, 2.174, 5.576], [1.299, 0.55, 8.611], [4.778, 6.379, 1.057], [9.857, 7.288, 1.613], [6.931, 2.108, 0.482], [3.278, 8.874, 7.716], [8.184, 6.608, 6.786], [0.686, 8.804, 9.488], [5.434, 3.703, 9.88], [7.399, 10.444, 2.502], [2.29, 0.069, 2.935], [5.246, 10.287, 4.874], [10.602, 9.985, 3.134], [7.902, 9.261, 4.798], [4.107, 0.768, 7.594], [0.6, 5.451, 1.187], [7.26, 7.406, 10.465], [6.711, 10.326, 10.107], [1.883, 8.157, 1.346], [10.196, 1.671, 4.176], [9.407, 6.964, 4.233], [2.232, 7.696, 4.302], [8.463, 8.933, 8.108], [1.522, 2.838, 2.542], [0.232, 7.475, 6.859]]}}, "structure_relaxed_by_dft": {"cubic_cell_side_angstrom": 10.876, "positions_angstrom": {"Ga": [[5.075, 5.489, 5.809], [3.001, 3.334, 3.743], [9.941, 0.676, 5.647], [8.354, 3.07, 1.858], [8.281, 5.477, 4.5], [4.276, 10.108, 6.392], [3.443, 7.117, 8.095], [8.791, 8.214, 9.796], [7.241, 3.261, 9.816], [5.809, 3.352, 4.062], [1.896, 4.235, 1.452], [1.81, 4.533, 8.432], [10.485, 5.932, 2.756]], "In": [[0.043, 3.413, 5.07], [6.978, 0.54, 4.37], [1.467, 9.538, 4.177], [8.878, 8.845, 2.76], [8.042, 6.154, 1.074], [9.292, 8.273, 5.981], [2.934, 10.009, 1.239], [4.9, 2.511, 0.822], [9.664, 5.66, 7.797], [4.681, 10.402, 9.288], [7.936, 0.301, 0.634], [6.559, 7.64, 7.62], [0.65, 7.162, 10.852], [2.092, 1.454, 6.803], [7.553, 10.852, 8.165], [5.968, 8.461, 4.039], [10.203, 2.419, 8.69], [0.365, 1.053, 2.429], [5.752, 8.299, 0.7], [4.384, 5.4, 10.261], [1.516, 6.272, 5.622], [2.244, 1.938, 10.044], [7.636, 3.07, 6.632], [10.796, 10.536, 10.173], [4.918, 2.775, 7.544], [1.205, 9.323, 7.53], [3.275, 7.009, 2.46]], "O": [[5.82, 9.657, 7.565], [8.215, 0.862, 6.255], [9.809, 6.63, 9.643], [10.661, 9.923, 6.006], [2.915, 3.056, 8.145], [2.989, 5.007, 2.753], [7.116, 7.621, 2.34], [4.529, 8.731, 2.486], [9.056, 4.248, 5.689], [8.927, 4.771, 2.762], [2.408, 6.065, 9.383], [9.182, 0.778, 9.371], [0.561, 4.759, 7.092], [1.27, 0.557, 0.508], [10.787, 1.972, 6.753], [8.025, 4.262, 0.363], [5.435, 7.329, 5.773], [4.545, 2.615, 2.834], [6.772, 1.968, 8.382], [8.648, 3.82, 8.494], [4.013, 9.018, 10.621], [5.085, 6.799, 8.813], [2.001, 2.666, 5.167], [9.501, 1.699, 1.301], [0.598, 5.176, 4.14], [3.933, 0.91, 10.756], [6.493, 5.134, 4.362], [0.776, 3.461, 9.66], [7.312, 2.478, 3.29], [3.134, 3.686, 0.185], [6.013, 4.503, 7.125], [3.225, 5.854, 6.761], [4.245, 4.059, 4.996], [2.392, 10.403, 5.909], [9.231, 9.481, 0.238], [6.027, 2.167, 5.565], [1.266, 0.554, 8.602], [4.843, 6.385, 1.061], [9.815, 7.261, 1.567], [6.903, 2.085, 0.467], [3.267, 8.885, 7.738], [8.15, 6.596, 6.717], [0.649, 8.769, 9.46], [5.417, 3.689, 9.821], [7.368, 10.424, 2.491], [2.29, 0.068, 2.942], [5.227, 10.272, 4.837], [10.571, 9.954, 3.147], [7.873, 9.249, 4.778], [4.087, 0.775, 7.572], [0.583, 5.414, 1.166], [7.255, 7.351, 10.378], [6.628, 10.21, 10.139], [1.867, 8.121, 1.366], [10.152, 1.689, 4.151], [9.398, 6.972, 4.204], [2.308, 7.668, 4.302], [8.456, 8.904, 8.077], [1.521, 2.823, 2.53], [0.255, 7.463, 6.816]]}}, "run_times": ["melt and quench on the learned potential PET-MAD-S 1.6, 5 runs (100 atoms): 5,705 to 9,608 s each on 4 vCPUs (AMD EPYC, Intel Xeon).", "r²SCAN response to a field in our DFT code, 4 runs (100 atoms): 27 to 30 s each on one H100."]}